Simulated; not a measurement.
{"material": "amorphous SiO₂/largely crystalline HfO₂ with an oxide layer of 75% Ga and 25% Y", "family": "dipole layers between amorphous silica and largely crystalline hafnia", "design": {"dopant": "Ga", "codopant": "Y", "share": 25}, "added_cations_1e14_per_cm2": {"Ga": 5.44, "Y": 1.81}, "method": "Learned potentials made this structure. NEP89 quenched the two films, and PET-MAD relaxed them, and then, with every mass set to 25 u, melted the middle of the stack at 5000 K, held it at 3200 K for 4.5 ps, cooled it to 1400 K in 9 ps and then to 100 K, and relaxed it. r²SCAN at 500 eV (PAW, Γ point, dipole correction) then relaxed it for up to 12 steps, towards 0.12 eV/Å. Atoms tagged 0 stayed where the potentials put them, and those tagged 2 moved as one body. The undoped stacks' and crystalline oxides' values were calculated beforehand in the DFT code, with the same PAW files. A threshold shift is the vacuum step of a blank, which is the same stack with a layer of HfO₂, less this stack's.", "check_against_measurements": "This method missed its check: for six elements, differences between mean shifts were 0.32 V off, where 0.25 was allowed and predicting no change gives 0.44. That supports a large change's direction, and not its size. The other quantities are unchecked. No measured shift was compared for Ga. Measured with Y alone, in other stacks: −0.14 V for 0.1 nm of its oxide, and −0.22 V for 0.7 nm (Zheng et al., IEEE Transactions on Electron Devices, 2022).", "limits": "There is no silicon channel, gate metal or fixed charge, and the layer was put at the interface by hand. The potentials have no explicit long-range electrostatics. PET-MAD's energies favour large dipoles more than r²SCAN's do, so it probably exaggerates differences between layers. The slab's free faces can set its gap. The melt's height is fixed by an assumed volume for each oxide, which the added thickness mostly repeats.", "note": "This is one small glass. Its step scatters from glass to glass by 0.6 to 1.2 V, depending on the layer, so only the mean of many is a prediction. A state's shares are as the DFT code divides it among the atoms, and another division would give other shares.", "zero_of_the_shifts": "The blank only adds HfO₂ to HfO₂, which should shift nothing, yet its vacuum step lies 0.26 ± 0.05 V from that of the stack with no layer, for an unknown cause. So the zero of these shifts is unsure by about that much, and those from the blank were mostly more negative than the measured ones. This layer's mean shift is negative from the blank and positive from the stack with no layer, so the calculation doesn't show which way it moves a threshold.", "threshold_shift_of_all_cells_V": {"mean": -0.03, "standard_error": 0.063, "cells": 128, "mean_from_the_stack_with_no_layer": 0.234}, "r2SCAN": {"vacuum_step_hafnia_less_silica_eV": -2.147, "slab_gap_eV": 3.838, "highest_filled_state_shares": {"Si": 0.03, "O": 0.95, "Hf": 0.0, "Y": 0.0, "Ga": 0.01}, "lowest_empty_state_shares": {"Si": 0.0, "O": 0.5, "Hf": 0.2, "Y": 0.01, "Ga": 0.29}, "threshold_shift_V": 0.619, "largest_force_left_eV_per_angstrom": 0.067, "dopants": {"Ga": {"effective_coordination_number": 4.0, "oxygen_bond_angstrom": 1.862, "share_of_its_oxygens_on_Si": 0.16, "share_of_its_oxygens_on_Hf": 0.68}, "Y": {"effective_coordination_number": 4.93, "oxygen_bond_angstrom": 2.264, "share_of_its_oxygens_on_Si": 0.3, "share_of_its_oxygens_on_Hf": 0.5}}, "Si_O_Si_bridges": 45, "oxygens_on_one_Si": 6, "O_O_bonds": 0}, "structure_from_the_learned_potentials": {"cell_angstrom": [10.5, 10.5, 29.0], "elements": "Si O O O O O O O O O Si O Si O O Si Si Si O O O O Si O O O O O Si O O Si O O O Si Si O O O O O O O O Si O Si O O Si Si Si O Si Si Si Si O O Si O O Si O O O Si O O Si O O O Hf Hf Hf O O Hf Hf O O O O Hf O O O Hf O O Hf O O O Hf O O Hf Hf Hf O Hf O O O O Hf O Hf O O O Hf Hf O O O O Hf O Hf O Hf O O O O Hf O O O O O O O Hf O O O O Hf Hf Y O O Ga O Ga Ga O Y Ga O O O O O Ga O Ga O O", "tags": "10111111100010110000100100100100111111000100100010111111100011001100011121121111111122221112121212122121122122222111212221212212122211211121122211111111111111111111", "positions_angstrom": [[6.881, 4.226, 11.661], [1.604, 3.578, 8.812], [9.094, 1.655, 9.659], [1.018, 9.46, 19.947], [7.947, 5.393, 12.061], [8.177, 9.801, 10.147], [7.198, 10.444, 12.629], [6.111, 4.606, 10.257], [5.69, 9.294, 10.668], [5.848, 6.997, 9.175], [1.526, 3.075, 7.279], [8.261, 9.441, 5.548], [9.242, 2.396, 11.069], [1.726, 1.472, 7.214], [10.034, 6.855, 12.046], [0.888, 6.919, 11.125], [8.939, 3.014, 6.194], [4.393, 4.19, 7.221], [9.164, 0.213, 7.671], [5.529, 4.785, 6.163], [4.101, 0.79, 10.969], [5.599, 0.946, 6.377], [9.341, 0.075, 6.054], [0.143, 9.488, 12.9], [7.541, 5.536, 7.733], [2.897, 3.779, 6.616], [4.541, 0.002, 13.565], [0.413, 10.182, 5.792], [8.28, 0.438, 8.992], [2.052, 7.147, 12.218], [4.138, 5.215, 8.454], [7.196, 8.347, 6.18], [10.142, 3.694, 10.721], [6.44, 7.819, 17.796], [0.912, 0.071, 10.465], [0.652, 0.286, 12.073], [1.544, 9.328, 9.642], [5.855, 4.169, 12.849], [1.435, 9.415, 8.032], [3.192, 10.084, 6.144], [8.231, 4.339, 5.491], [7.593, 7.994, 11.951], [5.116, 2.912, 7.917], [6.744, 0.899, 8.707], [8.476, 6.73, 9.852], [7.1, 5.345, 6.173], [7.702, 2.66, 7.218], [7.386, 6.855, 8.676], [3.061, 9.054, 10.148], [7.171, 6.848, 5.493], [1.148, 4.039, 10.283], [5.019, 5.71, 9.748], [3.694, 0.923, 12.575], [7.776, 2.877, 11.54], [4.396, 9.982, 10.015], [8.492, 6.766, 11.474], [7.144, 9.453, 11.384], [1.708, 10.411, 6.775], [7.702, 8.119, 7.71], [9.097, 1.572, 5.403], [2.618, 3.572, 12.987], [3.285, 5.075, 13.303], [4.488, 10.1, 8.373], [6.295, 1.896, 7.515], [0.654, 8.064, 10.048], [3.819, 2.477, 13.106], [5.653, 8.899, 6.198], [4.717, 10.113, 6.763], [10.487, 3.394, 6.705], [1.22, 5.636, 10.249], [3.538, 6.494, 12.483], [4.147, 6.183, 11.017], [4.642, 5.999, 23.597], [1.371, 6.005, 19.895], [5.385, 5.953, 17.761], [6.08, 9.502, 22.07], [10.429, 5.913, 18.132], [4.25, 4.617, 18.854], [1.829, 7.283, 14.971], [7.416, 0.752, 19.412], [2.396, 7.889, 19.48], [6.614, 4.108, 17.851], [6.26, 2.54, 19.939], [6.454, 6.024, 19.795], [2.2, 6.001, 23.546], [0.83, 2.501, 22.065], [9.892, 9.501, 23.597], [4.966, 0.752, 21.779], [9.5, 4.047, 18.22], [5.057, 2.729, 18.099], [8.976, 6.066, 19.616], [10.214, 7.751, 21.783], [5.026, 9.333, 17.895], [4.967, 7.75, 21.784], [8.757, 9.648, 19.172], [10.216, 4.252, 21.781], [10.282, 9.354, 17.821], [2.2, 2.501, 23.539], [8.855, 7.196, 14.67], [8.746, 4.25, 23.174], [6.083, 2.501, 22.075], [7.837, 4.218, 19.5], [9.892, 6.0, 23.597], [7.726, 7.74, 19.42], [0.652, 0.794, 18.065], [4.966, 4.25, 21.783], [2.242, 0.749, 21.583], [4.359, 3.282, 16.366], [0.831, 6.002, 22.071], [2.2, 9.505, 23.544], [3.494, 4.248, 23.171], [7.451, 2.504, 23.553], [7.494, 4.246, 21.59], [8.73, 2.294, 19.868], [2.437, 4.138, 19.457], [0.125, 8.184, 14.374], [7.494, 0.756, 21.59], [1.006, 2.59, 19.917], [7.493, 7.751, 21.589], [4.641, 9.5, 23.594], [3.494, 0.749, 23.169], [8.628, 1.36, 17.465], [6.08, 6.0, 22.073], [3.365, 2.234, 19.086], [3.495, 7.749, 23.172], [7.45, 9.504, 23.544], [6.977, 6.007, 16.041], [2.244, 4.252, 21.585], [3.407, 9.79, 19.072], [8.745, 7.75, 23.173], [9.894, 2.499, 23.594], [10.214, 0.75, 21.779], [2.138, 3.494, 11.439], [4.102, 7.371, 18.657], [4.641, 2.498, 23.598], [5.837, 0.768, 18.002], [10.297, 9.4, 15.863], [2.085, 0.74, 19.499], [7.451, 6.002, 23.546], [6.317, 9.447, 19.917], [8.964, 7.638, 17.581], [2.243, 7.75, 21.588], [0.831, 9.501, 22.069], [8.746, 0.75, 23.174], [2.089, 5.032, 15.622], [8.182, 3.701, 15.152], [4.151, 6.087, 16.129], [7.604, 7.831, 16.023], [2.091, 0.65, 12.711], [8.711, 5.424, 15.428], [6.255, 10.474, 14.208], [1.561, 3.53, 14.182], [5.828, 3.879, 14.871], [10.035, 2.279, 18.555], [4.014, 9.059, 16.295], [4.353, 7.435, 13.487], [10.038, 1.476, 12.155], [6.771, 9.378, 15.625], [10.387, 5.604, 16.122], [8.043, 2.065, 15.943], [6.558, 1.657, 15.041], [3.67, 7.698, 15.169], [1.596, 4.622, 17.76], [1.066, 7.767, 17.975]]}, "structure_after_r2SCAN": {"cell_angstrom": [10.5, 10.5, 29.0], "elements": "Si O O O O O O O O O Si O Si O O Si Si Si O O O O Si O O O O O Si O O Si O O O Si Si O O O O O O O O Si O Si O O Si Si Si O Si Si Si Si O O Si O O Si O O O Si O O Si O O O Hf Hf Hf O O Hf Hf O O O O Hf O O O Hf O O Hf O O O Hf O O Hf Hf Hf O Hf O O O O Hf O Hf O O O Hf Hf O O O O Hf O Hf O Hf O O O O Hf O O O O O O O Hf O O O O Hf Hf Y O O Ga O Ga Ga O Y Ga O O O O O Ga O Ga O O", "tags": "10111111100010110000100100100100111111000100100010111111100011001100011121121111111122221112121212122121122122222111212221212212122211211121122211111111111111111111", "positions_angstrom": [[6.844, 4.235, 11.586], [1.604, 3.578, 8.812], [9.066, 1.685, 9.633], [0.534, 9.529, 19.597], [7.876, 5.405, 12.099], [8.155, 9.815, 10.157], [7.126, 10.463, 12.622], [6.193, 4.617, 10.136], [5.625, 9.345, 10.671], [5.848, 6.997, 9.175], [1.526, 3.075, 7.279], [8.261, 9.441, 5.548], [9.184, 2.419, 11.041], [1.726, 1.472, 7.214], [9.97, 6.871, 12.053], [0.794, 6.936, 11.057], [8.939, 3.014, 6.194], [4.393, 4.19, 7.221], [9.164, 0.213, 7.671], [5.529, 4.785, 6.163], [3.992, 0.859, 10.88], [5.599, 0.946, 6.377], [9.341, 0.075, 6.054], [0.05, 9.474, 12.741], [7.541, 5.536, 7.733], [2.897, 3.779, 6.616], [4.345, -0.047, 13.401], [0.413, 10.182, 5.792], [8.28, 0.438, 8.992], [2.02, 7.068, 12.075], [4.138, 5.215, 8.454], [7.196, 8.347, 6.18], [10.085, 3.716, 10.714], [5.999, 7.866, 17.518], [0.851, 0.138, 10.386], [0.545, 0.309, 11.986], [1.495, 9.359, 9.633], [5.677, 4.2, 12.625], [1.435, 9.415, 8.032], [3.192, 10.084, 6.144], [8.231, 4.339, 5.491], [7.506, 8.006, 11.898], [5.116, 2.912, 7.917], [6.744, 0.899, 8.707], [8.466, 6.709, 9.862], [7.1, 5.345, 6.173], [7.702, 2.66, 7.218], [7.386, 6.855, 8.676], [3.004, 9.078, 10.161], [7.171, 6.848, 5.493], [1.064, 4.088, 10.22], [5.044, 5.691, 9.709], [3.547, 0.958, 12.47], [7.724, 2.884, 11.528], [4.335, 10.011, 9.997], [8.417, 6.773, 11.476], [7.084, 9.482, 11.363], [1.708, 10.411, 6.775], [7.702, 8.119, 7.71], [9.097, 1.572, 5.403], [2.482, 3.582, 12.887], [3.216, 5.046, 13.28], [4.488, 10.1, 8.373], [6.295, 1.896, 7.515], [0.553, 8.138, 10.055], [3.686, 2.494, 13.074], [5.653, 8.899, 6.198], [4.717, 10.113, 6.763], [10.487, 3.394, 6.705], [1.029, 5.681, 10.114], [3.489, 6.443, 12.393], [4.154, 6.1, 10.978], [4.162, 6.077, 23.25], [0.889, 6.078, 19.564], [4.951, 6.02, 17.505], [5.6, 9.58, 21.724], [9.967, 5.984, 17.8], [3.786, 4.676, 18.564], [1.508, 7.298, 14.737], [6.956, 0.841, 19.066], [1.94, 7.963, 19.139], [6.136, 4.151, 17.501], [5.783, 2.627, 19.601], [5.988, 6.079, 19.492], [1.72, 6.079, 23.199], [0.35, 2.579, 21.718], [9.412, 9.578, 23.25], [4.486, 0.83, 21.432], [9.02, 4.115, 17.87], [4.563, 2.79, 17.762], [8.5, 6.122, 19.285], [9.734, 7.829, 21.436], [4.6, 9.403, 17.605], [4.487, 7.828, 21.437], [8.28, 9.724, 18.866], [9.736, 4.33, 21.434], [9.842, 9.416, 17.536], [1.72, 2.579, 23.192], [8.442, 7.305, 14.404], [8.266, 4.327, 22.827], [5.603, 2.578, 21.728], [7.361, 4.283, 19.162], [9.412, 6.078, 23.25], [7.28, 7.823, 19.106], [0.176, 0.874, 17.739], [4.486, 4.327, 21.436], [1.761, 0.826, 21.236], [3.792, 3.384, 16.075], [0.351, 6.08, 21.724], [1.72, 9.582, 23.197], [3.014, 4.326, 22.824], [6.971, 2.581, 23.206], [7.014, 4.324, 21.243], [8.264, 2.388, 19.561], [1.973, 4.201, 19.141], [-0.202, 8.163, 14.173], [7.013, 0.834, 21.243], [0.52, 2.663, 19.588], [7.013, 7.828, 21.242], [4.161, 9.578, 23.248], [3.014, 0.827, 22.822], [8.155, 1.446, 17.188], [5.6, 6.077, 21.726], [2.88, 2.305, 18.754], [3.015, 7.827, 22.826], [6.97, 9.582, 23.197], [6.579, 6.074, 15.763], [1.764, 4.33, 21.238], [2.922, 9.862, 18.725], [8.265, 7.828, 22.826], [9.414, 2.577, 23.247], [9.734, 0.828, 21.432], [2.123, 3.585, 11.323], [3.671, 7.455, 18.394], [4.161, 2.576, 23.25], [5.353, 0.852, 17.701], [9.927, 9.436, 15.598], [1.616, 0.809, 19.15], [6.971, 6.08, 23.199], [5.843, 9.531, 19.588], [8.538, 7.709, 17.301], [1.763, 7.828, 21.242], [0.351, 9.579, 21.722], [8.266, 0.828, 22.827], [1.758, 5.054, 15.405], [7.787, 3.797, 14.817], [3.743, 6.159, 15.922], [7.196, 7.881, 15.754], [1.952, 0.73, 12.641], [8.292, 5.517, 15.061], [6.016, 10.549, 14.083], [1.301, 3.565, 13.947], [5.353, 3.954, 14.616], [9.569, 2.359, 18.234], [3.583, 9.152, 16.017], [4.246, 7.427, 13.394], [9.933, 1.481, 12.13], [6.418, 9.482, 15.527], [9.977, 5.709, 15.786], [7.636, 2.237, 15.689], [6.128, 1.772, 14.859], [3.322, 7.752, 14.939], [1.11, 4.662, 17.468], [0.632, 7.819, 17.64]]}, "run_times": ["melt and quench of 2 cells with the learned potential PET-MAD, 64 runs (164 atoms): 2,656 to 9,174 s each on 4 vCPUs (AMD EPYC, Intel Xeon).", "r²SCAN relaxation, 128 runs (164 atoms): 116 to 869 s each on 16 vCPUs (AMD EPYC, Intel Xeon).", "HSE06 single point, 4 runs (164 atoms): 796 to 1,583 s each on 16 vCPUs (Intel Xeon)."]}